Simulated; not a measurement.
{"formula": "NiTi2O5", "space_group": "C2/c", "property": "dielectric response", "method": {"name": "r²SCAN+U (U = 2.4 eV on Ni and 1.4 eV on Ti) finite displacements for the vibrations and the Born charges, by forces and Berry phases, and HSE06 perturbation theory for the electronic permittivity, at 0 K, in its magnetic order", "program": "dft", "known_error": "In our tests of this method on magnetic insulators in which HSE06 gave a value, most of them with a U, the electronic permittivity was typically 5% from the measured one (12 crystals, whose mean errors reached 10%), and the static one typically 7% (15, many measured at room temperature, whose mean errors reached 21%)."}, "notes": ["Perturbation theory here doesn't take r²SCAN with spin, so the electronic permittivity is HSE06's, on the same structure.", "The indices and the reflectance, at normal incidence, hold well below the gap and above the vibrations, and the polarisability is by Clausius and Mossotti's relation. A single permittivity is a mean over directions, and the single index and the reflectance follow from the mean electronic permittivity. The principal indices are listed lowest first, and the birefringence is their spread.", "Tensors have x along a and y in the plane of a and b, and a Born tensor is that of the atom at its site's listed position, with a row for each direction of the field. An element's sites are numbered in the structure's order.", "The listed frequencies are harmonic, at Γ and transverse, with each degenerate set given once. Stability away from Γ wasn't calculated.", "The remaining notes are on the crystal's structure and ground state.", "In our tests on oxides of divalent Mn or Ni, the gap in r²SCAN with a U was mostly too narrow, by up to 1.8 eV.", "r²SCAN+U can choose the wrong magnetic order, or give one to a crystal that really has none."], "values": {"static_permittivity": 28.2, "electronic_permittivity": 5.25, "ionic_permittivity": 23.0, "refractive_index": 2.29, "principal_refractive_indices": [2.254, 2.262, 2.356], "birefringence": 0.102, "reflectance_below_the_gap": 0.154, "electronic_polarisability_Å3_per_formula_unit": 11.7, "static_permittivity_tensor": [[34.1, 0, -4.2], [0, 17.7, 0], [-4.2, 0, 32.9]], "electronic_permittivity_tensor": [[5.54, 0, -0.06], [0, 5.08, 0], [-0.06, 0, 5.13]], "born_charges_e": [{"site": "Ni", "mean": 2.19, "tensor": [[1.97, -0.24, 0.08], [-0.19, 2.65, 0.28], [0.23, 0.02, 1.97]]}, {"site": "Ti", "mean": 5.53, "tensor": [[6.07, 0.57, -0.22], [-0.14, 5.01, -0.47], [-0.3, 0.75, 5.51]]}, {"site": "O1", "mean": -2.48, "tensor": [[-2.99, 0, 0.52], [0, -2.54, 0], [0.58, 0, -1.91]]}, {"site": "O2", "mean": -2.73, "tensor": [[-2.29, -0.33, 0.75], [-0.3, -1.91, 0.37], [0.64, 0.14, -3.98]]}, {"site": "O3", "mean": -2.66, "tensor": [[-3.26, 1.68, -0.83], [1.5, -3.16, 0.2], [-0.75, 0.11, -1.56]]}], "infrared_active_frequencies_cm-1": [162, 170, 185, 204, 231, 244, 260, 263, 266, 286, 333, 336, 375, 397, 411, 429, 445, 461, 520, 547, 567, 620, 719, 733], "permittivity_that_each_adds": [3.61, 0.0, 2.4, 0.24, 1.18, 0.0, 0.26, 3.16, 3.08, 1.08, 0.33, 0.0, 1.13, 2.01, 0.07, 1.15, 1.04, 1.16, 0.27, 0.06, 0.08, 0.27, 0.0, 0.39], "other_optical_frequencies_cm-1": [146, 156, 183, 210, 279, 288, 291, 323, 374, 411, 414, 437, 467, 474, 479, 538, 548, 587, 595, 633, 773], "highest_polar_longitudinal_frequency_cm-1": 891}, "structure": {"cell": {"a": 10.058, "b": 5.075, "c": 7.018, "beta": 110.77}, "sites": [["Ni", "4a", 0, 0, 0], ["Ti", "8f", 0.1339, 0.4853, 0.2213], ["O", "4e", 0, 0.2134, 0.25], ["O", "8f", 0.0857, 0.3525, 0.945], ["O", "8f", 0.1933, 0.1705, 0.6623]], "relaxed_in": "r²SCAN+U (U = 2.4 eV on Ni and 1.4 eV on Ti)", "starting_structure": "a calculated one from the Open Quantum Materials Database"}, "ground_state": {"method": "r²SCAN+U", "program": "dft", "energy_above_hull_meV_per_atom": 18, "magnetic_order": "antiferromagnetic"}, "notes_on_the_results": {"notes": ["Of the 23.0 that the ions add to the mean permittivity, 3.61 comes from the vibration at 162 cm⁻¹ (kinetic energy 50% Ni and 45% Ti), 3.16 from that at 263 cm⁻¹ (68% O, 17% Ti and 15% Ni) and 3.08 from that at 266 cm⁻¹ (54% O and 41% Ni). The polar vibrations' mean frequency, weighted by what each adds and taken over inverse squares, is 244 cm⁻¹.", "The lowest optical vibration's kinetic energy is 89% Ti and 11% O, and the highest one's 93% O.", "The structure's symmetry forbids piezoelectricity.", "For comparison, the crystal was relaxed again and calculated wholly in PBEsol, with a U of 6.2 eV on Ni. Its volume there is 0.9% smaller. That gives a mean electronic permittivity of 6.32 and a static one of 34.6, with the lowest vibration at 135 cm⁻¹. That relaxation, and any run in PBEsol with phonons or Berry phases, count in this record's times, but not in its values."]}, "run_times": {"this_property": ["r²SCAN+U finite-difference Γ-point phonons with their ground state (32 atoms, 50 k-points, spin-polarised): 61 min on 16 vCPUs (AMD EPYC).", "r²SCAN+U single point with Berry-phase polarisation, 25 runs (32 atoms, 72 k-points, spin-polarised): 2.6 to 6.1 min each on 16 vCPUs (AMD EPYC), summing to 2.1 h.", "HSE06 single point (32 atoms, 12 k-points, spin-polarised): 38 s on 16 vCPUs (AMD EPYC).", "HSE06 DFPT permittivity and Born charges with their ground state (32 atoms, 12 k-points, spin-polarised): 15 min on 32 vCPUs (AMD EPYC).", "PBEsol+U single point (32 atoms, 36 k-points, spin-polarised): 20 s on 4 vCPUs (AMD EPYC).", "PBEsol+U single point (32 atoms, 120 k-points, spin-polarised): 24 s on 16 vCPUs (AMD EPYC).", "PBEsol+U relaxation (32 atoms, 36 k-points, spin-polarised, 6 steps): 25 s on 16 vCPUs (AMD EPYC).", "PBEsol+U single point with band energies, 3 runs (32 atoms, 120 k-points, spin-polarised): from 30 s (bands at 38 k-points) to 48 s (bands at 49 k-points) on 16 vCPUs (AMD EPYC), summing to 2.0 min.", "PBEsol+U DFPT Γ-point phonons, permittivity and Born charges with their ground state (32 atoms, 50 k-points, 72-point k-mesh for the field's response in a reduced basis, spin-polarised): 92 min on 16 vCPUs (AMD EPYC).", "Together these used 83 vCPU-hours."]}}